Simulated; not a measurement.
{"formula": "ZrZnGe2", "space_group": "P4/nmm", "property": "optical response and colour of a metal", "method": {"name": "r²SCAN", "program": "dft", "known_error": "In our tests on 21 metals, its reflectance near 633 nm missed the measured one by 4 percentage points in the median, but by 19 to 28 in copper, TiN and AuAl₂, and in an earlier test by 38 in VN."}, "notes": ["The spectrum is that of independent particles, without local fields or spin–orbit coupling. The free electrons' damping isn't calculated, but taken as 0.1 eV. The transitions between bands are smeared by 0.1 eV, and their lifetimes, which would smooth peaks and dips, are left out.", "A reflectance is a flat surface's at normal incidence, and the colour is that of its mirror reflection in daylight. They and ε are means over polarisations. The film is free-standing and has that mean ε, and the sunlight is AM1.5G. The sphere is far smaller than the wavelength, and a value for a range is a mean over photon energy. The dip is the lowest clear local minimum from 390 to 750 nm, and its place is only rough.", "The lowest plasmon is taken as the first energy at which ε₁ rises through zero with an ε₂ under 2, or under 5 if that zero is sharp. The strongest peak of energy loss can lie far higher. Over 8 eV ε₁ often grazes zero, so the plasmon can be many eV wide, and another zero could have counted. Its energy hasn't been tested against measurement."], "values": {"unscreened_plasma_energy_of_free_electrons_eV": 2.8, "least_unscreened_plasma_energy_over_polarisations_eV": 1.63, "polarisation_of_plasmon_and_onset": "across c", "lowest_plasmon_eV": 17.31, "interband_onset_eV": null, "reflectance_percent": {"450 nm": 51, "550 nm": 53, "633 nm": 56, "650 nm": 57}, "permittivity_at_633_nm": {"ε1": 4.0, "ε2": 27}, "dip_in_reflectance": {"wavelength_nm": 430, "reflectance_percent": 51}, "interband_ε2": {"0.5 eV": 66, "0.75 eV": 47, "1 eV": 30, "1.25 eV": 28, "1.5 eV": 32, "2 eV": 27, "3 eV": 20, "5 eV": 14}, "colour_CIELAB": {"L*": 78, "a*": 2, "b*": 3, "C*": 3}, "sunlight_absorbed_by_an_opaque_piece_percent": 43, "daylight_through_a_10_nm_film_percent": 19, "width_of_hyperbolic_range_eV": 0.0, "absorption_of_a_small_sphere_in_water_um2_per_um3": {"400 to 700 nm": 11, "700 to 1350 nm": 3.8}, "mean_interband_ε2_from_800_to_2500_nm": 38}, "structure": {"origin_choice": 2, "cell": {"a": 3.813, "c": 9.471}, "sites": [["Zr", "2c", 0.25, 0.25, 0.2701], ["Zn", "2a", 0.75, 0.25, 0], ["Ge", "2b", 0.75, 0.25, 0.5], ["Ge", "2c", 0.25, 0.25, 0.8102]], "relaxed_in": "r²SCAN", "starting_structure": "a calculated one from the Alexandria database"}, "ground_state": {"method": "r²SCAN", "program": "dft", "energy_above_hull_meV_per_atom": 5, "magnetic_order": "none"}, "notes_on_the_results": {"notes": ["The free electrons' plasma energy is 2.80 eV (3.2 across c and 1.6 along c). The plasmon is given for light polarised across c, where the crystal conducts best. That polarisation's ε₁ first rises through zero at 1.12 eV, but with an ε₂ of 27 that is too damped to count as a plasmon. The lowest zero that is sharp, or has little loss, is the plasmon at 17.31 eV.", "For light polarised across c, the ε₂ of the transitions between bands is already over 1 at 0.3 eV, the lowest energy that is looked at, so no onset is given. A clear window, in which it stays under 1 just above the plasmon, is looked for only where the plasmon lies under 5 eV.", "At 633 nm, depending on the polarisation, it reflects 54% across c and 61% along c, a contrast of 6 points by the unrounded values.", "The absorption of a small sphere of it in water has no strong, clear peak between 0.5 and 5 eV, but rises to 34 μm² per μm³ by 5 eV. The sphere's plasmon needs ε₁ near −3.5 and a small ε₂.", "From 0.3 eV, the lowest energy that is looked at, to 1.11 eV, ε₁ is negative for one polarisation and positive for another, and that is the widest of several such stretches. But to count as hyperbolic it has to be larger in size than ε₂ in both, and no such range is 0.05 eV wide. Within that stretch it comes nearest at 0.84 eV, where ε is −17 + 44i across c and 31 + 32i along c."]}, "run_times": {"this_property": ["r²SCAN single point with independent-particle optics (8 atoms, 432 k-points, 52 empty bands): 16 min on 4 vCPUs (AMD EPYC)."]}}